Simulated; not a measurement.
{"formula": "Tb2SnS5", "space_group": "Pbam", "property": "Seebeck coefficient against doping and temperature", "of": {"carriers": "holes"}, "method": {"name": "Boltzmann equation at a constant relaxation time, on r²SCAN's bands with spin–orbit coupling", "program": "VASP 6.6.1 and BoltzTraP2 26.3.1", "known_error": "In our tests on 18 doped crystals with gaps under 1 eV in r²SCAN, it missed 76 measured coefficients by 24 μV/K in the median, and nine in ten by under 100."}, "notes": ["The bands are VASP's, with its own PAW files, since our DFT code can't give spin–orbit coupling with the PAW files that we made to hold 4f in the core. So their gap without the coupling can differ from the ground state's.", "BoltzTraP2 interpolated the bands from 146 k-points that symmetry leaves distinct, and misses further points near the edges by about 2 meV.", "The undoped values hang on the gap, and the coefficient above all on the assumption that electrons and holes have the same relaxation time. At 300 K they hold only for a perfect crystal, since a real one's defects can outnumber so few carriers.", "Each mass is that of one parabolic band with as many holes and the same conductivity or Seebeck coefficient. Those are of the holes alone, and count the undoped crystal's own among them.", "The values without an axis are for grains of all orientations side by side.", "While one sign of carrier conducts, the coefficient depends on how the relaxation time changes with energy, and not on its length. The second set of values has scattering in proportion to the density of states, which in doped crystals missed measurements by more, nearly always falling short, and sometimes had the wrong sign.", "The highest power factor is sought among the dopings of 10¹⁷ to 10²¹ per cm³ that give the coefficient the carriers' own sign, and leave the Fermi level within 0.5 eV of the gap.", "Doping only moves the Fermi level in the static crystal's bands, which is crude at 10²¹ per cm³. Phonon drag and polarons are left out, and whether the crystal can be so doped or so heated isn't calculated.", "The remaining notes are on the crystal's structure and ground state.", "Tb is calculated as trivalent, with its 4f electrons held in the core, so their moment and levels are left out. Its PAW file is pslibrary's, regenerated with an added f projector that was set by agreement with VASP.", "The ground state's values with spin–orbit coupling are our DFT code's without it, plus the changes that VASP finds in r²SCAN, since our DFT code can't add it with our PAW files that hold 4f electrons in the core."], "caution": "Some of these results are doubtful; see the notes after them.", "values": {"net_doping_per_cm3": [1e+18, 1e+19, 1e+20, 1e+21], "seebeck_coefficient_microvolt_per_K": {"300 K": [555, 358, 176, 66], "600 K": [-14, 448, 280, 119], "900 K": [-233, -55, 314, 155]}, "seebeck_coefficient_with_scattering_by_density_of_states_microvolt_per_K": {"300 K": [487, 292, 109, -23], "600 K": [-415, 117, 194, 44], "900 K": [-265, -300, 25, 94]}, "seebeck_coefficient_by_axis_microvolt_per_K": {"a": {"300 K": [551, 354, 168, 40], "600 K": [312, 444, 257, 88], "900 K": [-71, 173, 300, 124]}, "b": {"300 K": [553, 357, 174, 48], "600 K": [-192, 413, 264, 93], "900 K": [-296, -202, 272, 134]}, "c": {"300 K": [567, 371, 199, 117], "600 K": [-146, 484, 335, 169], "900 K": [-254, -98, 354, 194]}}, "conductivity_over_relaxation_time_1e18_per_ohm_m_s": {"300 K": [0.027, 0.27, 2.5, 13], "600 K": [0.048, 0.17, 1.6, 11], "900 K": [0.52, 0.38, 1.2, 9.1]}, "conductivity_over_relaxation_time_by_axis_1e18_per_ohm_m_s": {"a": {"300 K": [0.047, 0.47, 4.3, 19], "600 K": [0.046, 0.26, 2.4, 14], "900 K": [0.31, 0.31, 1.6, 11]}, "b": {"300 K": [0.018, 0.18, 1.6, 8.1], "600 K": [0.044, 0.11, 0.96, 6.0], "900 K": [0.57, 0.35, 0.67, 4.7]}, "c": {"300 K": [0.016, 0.16, 1.5, 12], "600 K": [0.054, 0.14, 1.3, 12], "900 K": [0.69, 0.47, 1.2, 11]}}, "undoped_seebeck_coefficient_microvolt_per_K": {"300 K": -456, "600 K": -297, "900 K": -244}, "undoped_seebeck_coefficient_with_scattering_by_density_of_states_microvolt_per_K": {"300 K": -763, "600 K": -386, "900 K": -260}, "undoped_seebeck_coefficient_by_axis_microvolt_per_K": {"a": {"300 K": 57, "600 K": -36, "900 K": -98}, "b": {"300 K": -608, "600 K": -374, "900 K": -299}, "c": {"300 K": -655, "600 K": -360, "900 K": -262}}, "undoped_conductivity_over_relaxation_time_1e18_per_ohm_m_s": {"300 K": 0.00026, "600 K": 0.067, "900 K": 0.56}, "undoped_conductivity_over_relaxation_time_by_axis_1e18_per_ohm_m_s": {"a": {"300 K": 0.0002, "600 K": 0.042, "900 K": 0.32}, "b": {"300 K": 0.00028, "600 K": 0.073, "900 K": 0.61}, "c": {"300 K": 0.00031, "600 K": 0.086, "900 K": 0.74}}, "undoped_carriers_of_each_sign_per_cm3": {"300 K": 1900000000000000.0, "600 K": 6e+17, "900 K": 5.7e+18}, "fermi_level_below_the_valence_band_top_eV": {"300 K": [-0.1, -0.04, 0.03, 0.14], "600 K": [-0.27, -0.16, -0.04, 0.11], "900 K": [-0.35, -0.29, -0.13, 0.07]}, "conductivity_mass_in_electron_masses": {"300 K": [1.0, 1.1, 1.1, 2.1], "600 K": [1.7, 1.7, 1.8, 2.6], "900 K": [2.4, 2.4, 2.5, 3.1]}, "seebeck_mass_in_electron_masses": {"300 K": [1.6, 1.6, 1.7, 2.3], "600 K": [2.0, 2.0, 2.0, 2.2], "900 K": [2.1, 2.1, 2.1, 2.1]}, "highest_power_factor_over_relaxation_time_1e10_W_per_m_K2_s": {"300 K": 7.8, "600 K": 17, "900 K": 22}, "doping_at_that_power_factor_per_cm3": {"300 K": 2e+20, "600 K": 5e+20, "900 K": 8e+20}, "seebeck_coefficient_at_that_power_factor_microvolt_per_K": {"300 K": 146, "600 K": 164, "900 K": 175}, "gap_of_these_bands_eV": 0.46}, "structure": {"cell": {"a": 7.758, "b": 11.346, "c": 3.809}, "sites": [["Tb", "4g", 0.0277, 0.3268, 0], ["Sn", "2b", 0, 0, 0.5], ["S", "2d", 0, 0.5, 0.5], ["S", "4g", 0.1686, 0.0964, 0], ["S", "4h", 0.1765, 0.806, 0.5]], "relaxed_in": "r²SCAN", "starting_structure": "a measured one from the Crystallography Open Database"}, "ground_state": {"method": "r²SCAN", "program": "our DFT code", "energy_above_hull_meV_per_atom": 8, "magnetic_order_without_4f_moments": "none"}, "notes_on_the_results": {"notes": ["The undoped crystal's own electrons and holes change the coefficient by 10 μV/K or more up to 10¹⁹ per cm³ at 600 K and up to 10²⁰ at 900 K, and the second set's often at heavier doping and lower temperature too. Those values, of which some even have their sign reversed, hang on the gap, and on giving electrons and holes the same relaxation time. r²SCAN usually makes a gap too narrow. In our DFT code and without spin–orbit coupling, HSE06 gives these bands a gap of 0.93 eV.", "The bands have a gap of 0.46 eV, against a gap of 0.46 eV without spin–orbit coupling. The 4f electrons of Tb are held in the core. That leaves out their moments, which would scatter the carriers, and their levels, which may lie in the gap and trap them.", "Within 0.3 eV of their top, the valence bands have maxima at a point near k = (0, 0, 0.11) (2 valleys) and at the zone-boundary point k = (0.5, 0.5, 0) (one valley, shared by 2 bands, 0.11 eV lower). Here k is in the reciprocal axes of the conventional cell. Valleys with a barrier of under 15 meV between them count as one.", "The remaining notes are on the crystal's structure and ground state.", "In r²SCAN, a gap as narrow as this crystal's is often half the real one, or less."]}, "run_times": {"this_property": ["VASP, r²SCAN single point, 2 runs (16 atoms): 2.2 min (16 k-points, light settings) and 4.2 min (60 k-points) on 4 vCPUs (AMD EPYC).", "VASP, r²SCAN single point with band energies (16 atoms, 60 k-points, bands at 99 k-points): 7.7 min on 16 vCPUs (AMD EPYC).", "VASP, r²SCAN+SOC single point with band energies, 3 runs (16 atoms, 60 k-points): from 36 min (bands at 30 k-points) to 83 min (bands at 107 k-points) on 16 vCPUs (AMD EPYC), summing to 2.7 h.", "BoltzTraP2, band interpolation and Boltzmann transport (16 atoms, 9 bands, 146 irreducible k-points): 3 s on 4 vCPUs (AMD EPYC).", "BoltzTraP2, band interpolation and search for valleys (16 atoms, 9 bands, 146 irreducible k-points): 2 s on 4 vCPUs (AMD EPYC).", "Together these used 46 vCPU-hours."]}}